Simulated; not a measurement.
{"material": "amorphous Bi₆₉Si₁₆Nb₁₅ oxide", "nominal_atomic_percent": {"Bi": 25.27, "Nb": 5.49, "O": 63.37, "Si": 5.86}, "how_its_cells_were_made": "The learned potential PET-MAD-S 1.6 cooled 6 melts of about 101 atoms (starting temperature 3400 to 4200 K) at 76 to 93 K/ps, with its pressure corrected to DFT's, to 45% of their starting temperature, and then to 300 K in a few ps. VASP, in r²SCAN+rVV10 without spin, then relaxed each glass's atoms and volume at 0 K. Springs kept the hot anions from pairing. So fast a quench leaves more disorder than a real glass has, and the composition may really crystallise or unmix.", "cell": "Number 3 of 6. One cell's values scatter about the glass's.", "atoms_in_the_cell": {"Bi": 25, "Nb": 5, "O": 62, "Si": 6}, "structure": {"method": "A learned potential's quench, last relaxed in r²SCAN+rVV10 by our DFT code.", "cubic_cell_side_angstrom": 11.728, "positions_angstrom": {"Bi": [[0.68, 2.28, 9.11], [2.94, 1.76, 0.07], [9.13, 1.3, 11.31], [5.48, 1.02, 9.23], [7.88, 9.89, 10.33], [11.63, 4.82, 11.47], [1.28, 4.27, 4.28], [3.17, 1.77, 6.13], [6.68, 0.28, 5.05], [5.21, 7.67, 7.44], [9.08, 2.81, 4.45], [0.27, 10.52, 10.98], [6.03, 6.89, 10.86], [1.51, 7.82, 2.1], [11.55, 8.91, 5.16], [6.59, 3.53, 11.6], [9.37, 10.94, 2.82], [7.87, 8.23, 4.19], [6.25, 0.08, 1.39], [2.56, 11.12, 3.14], [2.61, 10.68, 8.24], [2.58, 7.43, 9.69], [8.57, 7.55, 7.61], [0.15, 2.06, 1.94], [5.1, 3.37, 3.2]], "Nb": [[3.92, 9.96, 11.55], [3.19, 5.16, 0.98], [8.97, 2.01, 7.75], [0.03, 1.07, 5.73], [3.85, 4.11, 9.09]], "O": [[10.63, 0.76, 0.96], [10.25, 2.31, 9.21], [8.35, 3.82, 8.03], [4.05, 11.59, 6.97], [9.44, 6.8, 5.43], [5.06, 1.45, 4.17], [11.4, 11.09, 5.24], [4.62, 2.56, 10.57], [1.21, 4.86, 1.33], [3.16, 5.03, 7.55], [7.26, 8.5, 6.27], [1.14, 2.93, 5.87], [1.08, 9.54, 3.48], [10.2, 0.28, 7.46], [9.55, 8.8, 11.04], [8.09, 1.02, 3.61], [8.92, 9.8, 8.34], [9.19, 8.8, 1.98], [1.21, 0.81, 7.22], [3.62, 5.75, 2.59], [10.84, 1.68, 3.84], [3.23, 2.49, 8.37], [5.76, 3.78, 8.52], [11.62, 8.28, 0.77], [3.69, 4.05, 5.11], [2.1, 9.48, 10.5], [4.64, 6.18, 9.29], [7.11, 8.07, 9.32], [8.33, 11.37, 0.85], [6.6, 0.68, 11.03], [1.89, 5.92, 5.41], [9.81, 11.42, 10.1], [7.49, 4.98, 1.26], [3.44, 3.12, 1.8], [7.33, 5.3, 9.98], [4.08, 11.15, 9.9], [4.5, 6.55, 5.83], [10.93, 4.68, 4.62], [1.48, 0.39, 1.67], [6.96, 5.99, 7.44], [4.01, 0.07, 0.75], [3.15, 8.54, 7.88], [0.32, 2.8, 11.29], [5.7, 9.75, 0.34], [10.29, 2.37, 6.21], [10.06, 4.1, 1.09], [11.56, 10.06, 8.86], [9.17, 5.76, 3.07], [2.69, 6.8, 0.2], [6.23, 2.36, 1.62], [4.34, 8.37, 10.47], [1.3, 0.52, 10.11], [7.78, 1.92, 6.06], [7.79, 0.97, 8.64], [9.61, 6.55, 0.61], [7.34, 10.29, 3.57], [11.4, 7.17, 3.69], [1.73, 0.86, 4.53], [9.58, 9.38, 4.63], [2.6, 4.42, 10.44], [2.85, 9.46, 1.36], [4.97, 4.92, 0.12]], "Si": [[9.97, 8.15, 0.74], [9.03, 5.32, 1.51], [7.08, 4.73, 8.47], [10.28, 6.11, 4.24], [3.35, 5.42, 5.96], [10.16, 10.83, 8.55]]}}, "density": {"method": "The volume that VASP's r²SCAN+rVV10 gave after the learned potential's quench.", "known_error": "It was 4% from the measured density (root mean square) in 45 oxide glasses and dense films.", "g_per_cm3": 7.05}, "thermal_conductivity": {"method": "Calculated by the harmonic theory of Allen and Feldman, in r²SCAN+rVV10 without spin, by our plane-wave PAW DFT code. That relaxed the cell's atoms again at its volume, to 0.003 eV/Å, and found its force constants by perturbation theory, at 500 eV and Γ. They were interpolated to 4×4×4 wavevectors, with the long-ranged forces of the Born charges. A mode's diffusivity sums its couplings to the others by the heat flux, and we gave that sum's delta function a Gaussian's standard deviation of 0.95 meV, which is four spacings of the lower half of the modes. The modes have Bose–Einstein statistics, and the structure is frozen at every temperature. Anharmonicity, the long free paths of sound waves, any electrons' heat and a film's interfaces are left out.", "known_error": "It usually reads low, and it failed its check on films. For about 55 bulk oxide glasses at room temperature, it gave a median 0.8 of the measured value, and 0.65 to 1.1 for eight in ten. About a quarter of those were measured as diffusivities, which we multiplied by our own heat capacities. For 19 oxide and nitride films the median was 0.8 too, but that range was 0.5 to 1.6, and it predicted the changes between one laboratory's films no better than assuming none. In–Zn and In–Ga–Zn oxides read 0.45 to 0.75, and no oxide of Hf or Zr could be checked. Other temperatures are nearly unchecked, and the cold values can be much lower still, as Si₃N₄'s was at 100 K.", "at_300_k_w_per_m_k": 0.533, "along_x_y_and_z_at_300_k_w_per_m_k": [0.527, 0.55, 0.52], "by_temperature_w_per_m_k": {"100 K": 0.292, "150 K": 0.386, "200 K": 0.453, "250 K": 0.5, "300 K": 0.533, "400 K": 0.573, "500 K": 0.595, "600 K": 0.609}}, "dielectric_response": {"method": "Perturbation theory in r²SCAN+rVV10 by our DFT code, on a shifted 2×2×2 mesh, with the ions' part from the harmonic modes at Γ. One soft mode can dominate that part in a cell.", "known_error": "These weren't themselves checked against measurements. In 356 oxide cells both constants were a median 2% above those of a method in VASP, whose static constant erred by about 25% against measured oxides. That one was 1.6 to 1.8 times too high for five of nine films with much La or Zr, and only 0.4 to 0.6 of the four highest measured constants, those of Nb₂O₅, SrTa₂O₆, LaLuO₃ and a bismuth borate.", "electronic_dielectric_constant": 4.54, "static_dielectric_constant": 25.0, "mean_born_charges_e": {"Bi": 3.97, "Nb": 6.01, "O": -2.44, "Si": 3.71}}, "run_times": ["r²SCAN+rVV10 relaxation, perturbation theory with a field and Allen–Feldman sums in our DFT code (98 atoms): 769 s on 16 vCPUs (AMD EPYC)."]}